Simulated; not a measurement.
{"formula": "Ba3WO6", "space_group": "R-3", "property": "surface energy and band edges", "of": {"face": "(1 0 -1 1)", "terminations": ["BaO1.5 (out of BaO2), with BaO at 1.30 Å beneath it as cut", "0.5 O (out of BaO2), with BaO2 at 1.30 Å and W at 1.74 Å beneath it as cut"]}, "method": {"name": "r²SCAN on a slab", "program": "dft"}, "notes": ["The cut shares one plane's atoms unevenly between the two sides, and a face that ends in a whole plane can have very different values.", "The cut breaks 10.7 Ba–O (2.63 to 2.75 Å) and 2.9 W–O (1.94 to 1.95 Å) bonds per nm², for the two new faces together.", "The slab's two sides differ, so its energy and stress are their means, and any pair of numbers is in the order of the terminations.", "The slab is bare and stoichiometric. A learned potential (PET-OMat) chose its cut.", "The values leave out spin–orbit coupling.", "The remaining notes are on the crystal's structure and ground state.", "In a wide-gap oxide of Ti, V, Nb, Ta, Mo or W, the gap in r²SCAN is typically 0 to 15% below the measured edge of absorption, by our tests."], "caution": "Some of these results are doubtful; see the notes after them.", "values": {"mean_surface_energy_J_per_m2": null, "ionisation_energy_eV": null, "electron_affinity_eV": null}, "structure": {"cell": {"a": 10.314, "c": 12.033}, "sites": [["Ba", "18f", 0.0392, 0.269, 0.2076], ["W", "3a", 0, 0, 0], ["W", "3b", 0, 0, 0.5], ["O", "18f", 0.0245, 0.1633, 0.9059], ["O", "18f", 0.0229, 0.1674, 0.4105]], "relaxed_in": "r²SCAN", "starting_structure": "a calculated one from the Alexandria database", "slab": {"atoms": 120, "thickness_A": 21.5, "surface_cell": {"a": 7.18, "b": 14.36, "gamma": 88.2}}}, "ground_state": {"method": "r²SCAN", "program": "dft", "energy_above_hull_meV_per_atom": 66, "magnetic_order": "none"}, "notes_on_the_results": {"notes": ["As cut, the slab has an electric field inside, from a polar cut or from charge that passes between its sides, and it wasn't relaxed. Another termination of this face needn't have one. Such a field tilts a slab's levels, and makes its energy depend on its thickness. So its figures are unreliable, and none is given as a value.", "The remaining notes are on the crystal's structure and ground state.", "The crystal lies 66 meV per atom above another structure of this formula, one built by analogy with a form of Sr₃WO₆, in space group P1."], "on_the_method": {"known_error": "None applies, since it gives no value."}}, "run_times": {"this_property": ["The learned potential PET-OMat, first guess at the structure, which DFT may not use (20 atoms): 13 s on 4 vCPUs (AMD EPYC).", "The learned potential PET-OMat, screening and relaxations of candidate slabs, 5 runs: from 2.9 min (at most 128 atoms, 1 face) to 15 min (at most 128 atoms, 13 faces) on 16 vCPUs, summing to 32 min.", "r²SCAN relaxation in a fixed cell, 6 runs (cell with vacuum): from 30 s (40 atoms, 6 k-points, 8 steps) to 3.9 min (100 atoms, 3 k-points, 12 steps) on 16 vCPUs, summing to 8.8 min.", "r²SCAN single point, 15 runs: from 11 s (40 atoms, 24 k-points) to 8.5 min (120 atoms, 32 k-points, cell with vacuum) on 16 vCPUs, summing to 21 min.", "r²SCAN single point, 4 runs (20 atoms): from 12 s (30 k-points) to 26 s (45 k-points) on 4 vCPUs, summing to 66 s.", "r²SCAN single point with band energies, 3 runs (cell with vacuum): from 77 s (60 atoms, 9 k-points, bands at 17 k-points) to 2.7 min (160 atoms, 3 k-points, bands at 11 k-points) on 16 vCPUs, summing to 5.9 min.", "r²SCAN single point with band energies (20 atoms, 3×3×3 k-mesh, bands at 1 k-point): 8 s on 4 vCPUs (AMD EPYC).", "HSE06 single point with band energies (20 atoms, 3×3×3 k-mesh, bands at 2 k-points): 27 s on 16 vCPUs (AMD EPYC).", "HSE06 single point, 2 runs (cell with vacuum): 1.8 min (60 atoms, 4 k-points) and 2.3 min (100 atoms, 2 k-points) on 16 vCPUs.", "Together these used 19 vCPU-hours.", "These runs were for 5 cuts of its faces together."]}}